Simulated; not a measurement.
{"material": "amorphous SiO₂/largely crystalline HfO₂ with an oxide layer of 75% Ag and 25% Mg", "family": "dipole layers between amorphous silica and largely crystalline hafnia", "design": {"dopant": "Mg", "codopant": "Ag", "share": 75}, "added_cations_1e14_per_cm2": {"Ag": 5.44, "Mg": 1.81}, "method": "Learned potentials made this structure. NEP89 quenched the two films, and PET-MAD relaxed them, and then, with every mass set to 25 u, melted the middle of the stack at 5000 K, held it at 3200 K for 4.5 ps, cooled it to 1400 K in 9 ps and then to 100 K, and relaxed it. r²SCAN at 500 eV (PAW, Γ point, dipole correction) then relaxed it for up to 12 steps, towards 0.12 eV/Å. Atoms tagged 0 stayed where the potentials put them, and those tagged 2 moved as one body. The undoped stacks' and crystalline oxides' values were calculated beforehand in the DFT code, with the same PAW files. A threshold shift is the vacuum step of a blank, which is the same stack with a layer of HfO₂, less this stack's.", "check_against_measurements": "This method missed its check: for six elements, differences between mean shifts were 0.32 V off, where 0.25 was allowed and predicting no change gives 0.44. That supports a large change's direction, and not its size. The other quantities are unchecked. No measured shift was compared for Ag.", "limits": "There is no silicon channel, gate metal or fixed charge, and the layer was put at the interface by hand. The potentials have no explicit long-range electrostatics. PET-MAD's energies favour large dipoles more than r²SCAN's do, so it probably exaggerates differences between layers. The slab's free faces can set its gap. The melt's height is fixed by an assumed volume for each oxide, which the added thickness mostly repeats.", "note": "This is one small glass. Its step scatters from glass to glass by 0.6 to 1.2 V, depending on the layer, so only the mean of many is a prediction. A state's shares are as the DFT code divides it among the atoms, and another division would give other shares.", "zero_of_the_shifts": "The blank only adds HfO₂ to HfO₂, which should shift nothing, yet its vacuum step lies 0.26 ± 0.05 V from that of the stack with no layer, for an unknown cause. So the zero of these shifts is unsure by about that much, and those from the blank were mostly more negative than the measured ones.", "threshold_shift_of_all_cells_V": {"mean": -0.831, "standard_error": 0.078, "cells": 123, "mean_from_the_stack_with_no_layer": -0.569}, "r2SCAN": {"vacuum_step_hafnia_less_silica_eV": 0.68, "slab_gap_eV": 2.317, "highest_filled_state_shares": {"Si": 0.01, "O": 0.33, "Hf": 0.03, "Mg": 0.0, "Ag": 0.63}, "lowest_empty_state_shares": {"Si": 0.1, "O": 0.5, "Hf": 0.0, "Mg": 0.0, "Ag": 0.4}, "threshold_shift_V": -2.546, "largest_force_left_eV_per_angstrom": 0.045, "dopants": {"Ag": {"effective_coordination_number": 2.77, "oxygen_bond_angstrom": 2.241, "share_of_its_oxygens_on_Si": 0.71, "share_of_its_oxygens_on_Hf": 0.36}, "Mg": {"effective_coordination_number": 4.81, "oxygen_bond_angstrom": 2.025, "share_of_its_oxygens_on_Si": 1.0, "share_of_its_oxygens_on_Hf": 0.33}}, "Si_O_Si_bridges": 41, "oxygens_on_one_Si": 16, "O_O_bonds": 0}, "structure_from_the_learned_potentials": {"cell_angstrom": [10.5, 10.5, 28.0], "elements": "Si O O O O Si O Si O O O O O O O O Si O O O O Si Si O Si Si Si Si O O O O O O O O O Si O O O Si Si O O O Si O Si Si Si Si O O Si O O O O O O O Si Si O O Si Si O Si O O O O O O O Hf O O O O O O Hf Hf Hf Hf Hf Hf Hf O O Hf Hf Hf Hf Hf Hf Hf Hf Hf Hf O O O O O Hf O O O Hf O O Hf O O O O O O O O O O O O O Hf O O Hf O O O O O Hf O O O O O Mg O Ag Mg O O Ag Ag Ag O Ag Ag O", "tags": "0000011001100101111111111000100010000001101111100111010010010100111111102211121211121211122221211111122122122111212211122212221222112222111221121111111111111", "positions_angstrom": [[9.438, 1.567, 7.203], [3.667, 6.087, 7.362], [10.252, 8.343, 5.583], [7.912, 2.169, 7.356], [0.241, 3.894, 8.484], [10.224, 9.494, 15.197], [8.188, 9.388, 12.078], [0.986, 3.529, 7.111], [6.335, 0.138, 7.118], [4.373, 5.97, 12.182], [4.192, 0.737, 10.623], [3.45, 8.221, 8.886], [4.907, 9.695, 5.226], [1.724, 1.912, 10.524], [9.073, 8.654, 8.082], [9.188, 6.068, 12.569], [10.462, 5.824, 14.083], [6.542, 10.174, 10.213], [0.786, 5.421, 10.559], [3.857, 7.062, 14.584], [0.859, 7.005, 13.31], [5.522, 6.538, 11.186], [7.078, 8.888, 10.999], [9.322, 8.168, 14.771], [10.147, 4.972, 9.555], [6.342, 1.71, 7.473], [2.511, 9.424, 8.296], [1.383, 8.343, 5.786], [10.301, 9.89, 13.352], [2.467, 2.821, 7.233], [5.47, 8.047, 7.166], [5.261, 2.635, 6.657], [7.962, 3.82, 12.884], [9.355, 0.16, 6.422], [1.267, 4.969, 6.437], [10.402, 2.577, 6.347], [9.43, 6.233, 8.823], [3.481, 10.419, 5.638], [10.253, 1.352, 8.597], [1.652, 10.16, 9.432], [5.16, 6.492, 9.532], [2.72, 5.62, 6.116], [7.237, 2.349, 12.889], [8.933, 4.295, 10.475], [6.0, 1.894, 9.028], [5.844, 8.06, 11.654], [3.319, 2.082, 11.058], [7.583, 8.795, 5.837], [6.082, 9.27, 6.302], [5.754, 1.054, 10.394], [4.388, 5.731, 13.881], [9.25, 7.742, 9.401], [2.229, 6.995, 5.352], [10.034, 0.587, 11.02], [9.071, 9.065, 6.493], [2.196, 9.582, 5.067], [8.455, 1.317, 13.035], [1.453, 8.596, 7.392], [3.56, 4.339, 5.45], [6.827, 5.57, 11.302], [3.37, 10.364, 7.278], [10.231, 8.179, 10.57], [4.518, 7.212, 8.175], [3.714, 2.834, 6.136], [7.723, 7.824, 10.0], [4.031, 3.276, 10.28], [9.284, 0.117, 12.378], [8.281, 5.003, 11.806], [6.418, 1.972, 11.549], [0.638, 0.859, 9.872], [6.273, 2.542, 14.148], [3.457, 1.497, 5.206], [0.239, 9.767, 20.906], [3.744, 1.993, 21.114], [1.4, 9.429, 15.172], [4.155, 0.418, 14.862], [5.471, 8.479, 19.272], [7.242, 0.521, 22.495], [5.407, 3.096, 19.18], [7.238, 9.767, 20.908], [5.648, 0.317, 18.275], [7.257, 5.672, 16.818], [1.861, 3.307, 19.312], [5.49, 6.928, 22.926], [6.473, 2.086, 17.81], [3.742, 0.519, 22.494], [7.194, 9.453, 18.673], [8.939, 7.076, 16.6], [1.726, 4.178, 15.636], [1.99, 8.358, 21.391], [8.991, 3.111, 21.41], [8.989, 4.485, 22.88], [1.992, 1.671, 22.93], [9.595, 1.742, 17.149], [5.491, 8.358, 21.39], [0.272, 9.381, 18.735], [2.684, 0.212, 16.086], [4.222, 2.343, 14.497], [7.37, 4.48, 15.308], [3.546, 3.024, 18.271], [3.903, 9.704, 18.756], [7.24, 5.778, 22.505], [3.74, 5.778, 22.504], [2.896, 4.523, 17.189], [8.99, 6.927, 22.926], [5.489, 9.732, 22.857], [5.004, 2.661, 16.573], [1.988, 4.485, 22.879], [5.492, 3.11, 21.411], [2.067, 8.706, 19.244], [2.388, 2.222, 15.504], [10.232, 8.743, 16.896], [0.24, 5.777, 22.504], [9.881, 6.072, 18.087], [3.739, 4.518, 20.925], [0.241, 0.521, 22.494], [9.713, 0.491, 15.616], [7.392, 8.325, 17.065], [0.892, 6.086, 15.554], [0.24, 4.519, 20.924], [5.49, 4.486, 22.879], [7.241, 4.52, 20.924], [3.472, 4.429, 14.311], [0.241, 1.996, 21.115], [8.993, 9.73, 22.859], [1.989, 6.927, 22.924], [5.911, 5.376, 14.284], [3.741, 7.241, 21.109], [0.24, 7.241, 21.107], [8.991, 8.357, 21.391], [7.864, 2.855, 16.466], [9.178, 3.149, 19.116], [1.992, 3.11, 21.41], [8.992, 1.67, 22.932], [7.24, 7.241, 21.108], [7.243, 1.996, 21.116], [0.521, 0.655, 18.03], [9.024, 5.61, 15.008], [0.138, 4.383, 18.769], [5.494, 1.67, 22.933], [1.992, 9.732, 22.859], [3.164, 1.026, 17.992], [8.975, 8.638, 19.312], [3.736, 9.766, 20.906], [9.808, 7.991, 12.585], [0.474, 4.282, 13.904], [0.908, 3.427, 12.023], [2.033, 7.58, 14.871], [8.103, 0.747, 18.121], [3.529, 9.085, 16.929], [2.762, 4.924, 10.081], [7.19, 5.295, 18.913], [5.438, 7.852, 16.079], [3.378, 2.176, 12.656], [1.906, 7.396, 11.134], [6.042, 4.142, 9.528], [0.251, 3.454, 16.903]]}, "structure_after_r2SCAN": {"cell_angstrom": [10.5, 10.5, 28.0], "elements": "Si O O O O Si O Si O O O O O O O O Si O O O O Si Si O Si Si Si Si O O O O O O O O O Si O O O Si Si O O O Si O Si Si Si Si O O Si O O O O O O O Si Si O O Si Si O Si O O O O O O O Hf O O O O O O Hf Hf Hf Hf Hf Hf Hf O O Hf Hf Hf Hf Hf Hf Hf Hf Hf Hf O O O O O Hf O O O Hf O O Hf O O O O O O O O O O O O O Hf O O Hf O O O O O Hf O O O O O Mg O Ag Mg O O Ag Ag Ag O Ag Ag O", "tags": "0000011001100101111111111000100010000001101111100111010010010100111111102211121211121211122221211111122122122111212211122212221222112222111221121111111111111", "positions_angstrom": [[9.438, 1.567, 7.203], [3.667, 6.087, 7.362], [10.252, 8.343, 5.583], [7.912, 2.169, 7.356], [0.241, 3.894, 8.484], [10.04, 9.439, 15.122], [8.076, 9.411, 12.007], [0.986, 3.529, 7.111], [6.335, 0.138, 7.118], [4.271, 5.927, 12.09], [4.114, 0.714, 10.512], [3.45, 8.221, 8.886], [4.907, 9.695, 5.226], [1.671, 1.896, 10.501], [9.073, 8.654, 8.082], [9.08, 6.051, 12.504], [10.302, 5.807, 14.011], [6.42, 10.086, 10.107], [0.728, 5.452, 10.584], [3.697, 7.03, 14.459], [0.734, 6.987, 13.276], [5.465, 6.492, 11.158], [6.999, 8.848, 10.943], [9.138, 8.127, 14.638], [10.13, 4.963, 9.559], [6.342, 1.71, 7.473], [2.511, 9.424, 8.296], [1.383, 8.343, 5.786], [10.198, 9.857, 13.281], [2.467, 2.821, 7.233], [5.47, 8.047, 7.166], [5.261, 2.635, 6.657], [7.846, 3.779, 12.814], [9.355, 0.16, 6.422], [1.267, 4.969, 6.437], [10.402, 2.577, 6.347], [9.43, 6.233, 8.823], [3.481, 10.419, 5.638], [10.253, 1.352, 8.597], [1.626, 10.14, 9.422], [5.152, 6.473, 9.501], [2.72, 5.62, 6.116], [7.139, 2.302, 12.846], [8.902, 4.265, 10.437], [5.994, 1.876, 9.017], [5.8, 8.005, 11.636], [3.281, 2.074, 10.966], [7.583, 8.795, 5.837], [6.082, 9.27, 6.302], [5.687, 0.99, 10.337], [4.225, 5.678, 13.796], [9.219, 7.733, 9.398], [2.229, 6.995, 5.352], [9.964, 0.574, 10.976], [9.071, 9.065, 6.493], [2.196, 9.582, 5.067], [8.389, 1.314, 12.991], [1.453, 8.596, 7.392], [3.56, 4.339, 5.45], [6.754, 5.51, 11.236], [3.37, 10.364, 7.278], [10.172, 8.199, 10.572], [4.518, 7.212, 8.175], [3.714, 2.834, 6.136], [7.679, 7.788, 9.962], [3.97, 3.254, 10.141], [9.196, 0.109, 12.325], [8.205, 4.956, 11.752], [6.344, 1.872, 11.51], [0.603, 0.828, 9.868], [6.15, 2.49, 14.077], [3.457, 1.497, 5.206], [-0.024, 9.704, 20.757], [3.481, 1.93, 20.966], [1.21, 9.39, 15.096], [3.98, 0.407, 14.774], [5.223, 8.426, 19.116], [6.979, 0.457, 22.346], [5.181, 3.036, 19.067], [6.975, 9.703, 20.759], [5.419, 0.275, 18.146], [7.042, 5.635, 16.695], [1.605, 3.25, 19.166], [5.227, 6.864, 22.777], [6.276, 2.036, 17.722], [3.479, 0.456, 22.345], [6.953, 9.4, 18.539], [8.72, 7.035, 16.484], [1.535, 4.13, 15.561], [1.727, 8.295, 21.242], [8.728, 3.048, 21.262], [8.726, 4.422, 22.731], [1.729, 1.607, 22.781], [9.377, 1.682, 17.037], [5.228, 8.294, 21.242], [0.031, 9.33, 18.62], [2.474, 0.198, 15.975], [4.095, 2.325, 14.457], [7.203, 4.427, 15.218], [3.32, 2.992, 18.19], [3.664, 9.646, 18.619], [6.977, 5.714, 22.356], [3.477, 5.714, 22.356], [2.718, 4.49, 17.08], [8.727, 6.863, 22.777], [5.226, 9.668, 22.709], [4.816, 2.644, 16.472], [1.725, 4.422, 22.73], [5.229, 3.046, 21.262], [1.82, 8.651, 19.093], [2.198, 2.192, 15.37], [10.024, 8.685, 16.768], [-0.023, 5.713, 22.355], [9.653, 6.02, 17.958], [3.476, 4.454, 20.777], [-0.022, 0.457, 22.345], [9.488, 0.43, 15.508], [7.182, 8.309, 16.903], [0.712, 6.042, 15.49], [-0.024, 4.455, 20.775], [5.227, 4.422, 22.73], [6.978, 4.456, 20.776], [3.283, 4.401, 14.208], [-0.022, 1.932, 20.966], [8.73, 9.667, 22.71], [1.726, 6.863, 22.775], [5.745, 5.296, 14.163], [3.478, 7.178, 20.96], [-0.023, 7.177, 20.958], [8.728, 8.293, 21.242], [7.662, 2.798, 16.358], [8.912, 3.094, 18.966], [1.73, 3.046, 21.262], [8.729, 1.606, 22.784], [6.977, 7.177, 20.959], [6.98, 1.932, 20.967], [0.309, 0.591, 17.896], [8.846, 5.568, 14.914], [-0.121, 4.325, 18.645], [5.23, 1.606, 22.784], [1.729, 9.669, 22.71], [2.95, 0.988, 17.866], [8.723, 8.567, 19.156], [3.473, 9.702, 20.757], [9.688, 7.982, 12.562], [0.293, 4.258, 13.807], [0.869, 3.295, 12.063], [1.892, 7.545, 14.901], [7.888, 0.687, 18.006], [3.284, 9.035, 16.793], [2.669, 4.863, 10.276], [6.887, 5.28, 18.783], [5.275, 7.878, 15.873], [3.363, 2.183, 12.55], [1.822, 7.424, 11.215], [5.97, 4.134, 9.437], [0.044, 3.39, 16.781]]}, "run_times": ["melt and quench of 2 cells with the learned potential PET-MAD, 64 runs (157 atoms): 2,581 to 6,597 s each on 4 vCPUs (AMD EPYC, Intel Xeon).", "r²SCAN relaxation, 125 runs (157 atoms): 120 to 1,118 s each on 16 vCPUs (AMD EPYC, Intel Xeon).", "HSE06 single point, 4 runs (157 atoms): 373 to 488 s each on 16 vCPUs (AMD EPYC)."]}